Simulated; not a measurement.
{"formula": "AuAlS2", "space_group": "P6_3/mmc", "property": "surface energy and band edges", "of": {"face": "(1 0 -1 0)", "termination": "AuS2, with 2 Al at 1.02 Å beneath it as cut"}, "method": {"name": "r²SCAN on a slab, with HSE06 for the band edges that are marked so", "program": "dft", "known_error": "In our tests on ten faces, ionisation energies were on average 0.4 eV off in HSE06 and 0.8 in r²SCAN, and up to 1.1 and 1.7 too low (MgO), and seven faces' affinities 0.3 and 0.4 eV off on average, and up to 0.9 and 1.2; the surface energy is untested."}, "notes": ["The band edges are the crystal's own, and leave out the face's states in the gap.", "The cut breaks 7.9 Al–S (2.41 Å) bonds per nm², for the two new faces together.", "The slab is bare and stoichiometric. A learned potential (PET-OMat) chose its cut and starting positions, from which r²SCAN relaxed it, with its middle held. A reconstruction may have been missed.", "The values leave out spin–orbit coupling.", "The remaining notes are on the crystal's structure and ground state.", "The gap in r²SCAN is typically 20 to 30% too narrow, by our tests."], "values": {"surface_energy_J_per_m2": 0.41, "ionisation_energy_eV": 6.46, "electron_affinity_eV": 4.49, "ionisation_energy_hse06_eV": 6.85, "electron_affinity_hse06_eV": 4.41, "gap_at_face_eV": 1.82, "filled_surface_states_above_valence_top_eV": 0.14, "tensile_surface_stress_averaged_over_directions_N_per_m": 1.0, "outer_atoms_move_out_from_slab_middle_A": {"Au": -0.14, "S": 0.05}}, "structure": {"cell": {"a": 3.541, "c": 14.285}, "sites": [["Au", "2c", "1/3", "2/3", 0.25], ["Al", "2a", 0, 0, 0], ["S", "4f", "1/3", "2/3", 0.089]], "relaxed_in": "r²SCAN", "starting_structure": "a calculated one, made by putting other elements into a structure from the Materials Project or the Crystallography Open Database and relaxing it with the learned potential PET-OMat", "slab": {"atoms": 48, "thickness_A": 18.4, "surface_cell": {"a": 3.54, "b": 14.28, "gamma": 90.0}}}, "ground_state": {"method": "r²SCAN", "program": "dft", "energy_above_hull_meV_per_atom": 0, "magnetic_order": "none"}, "run_times": {"this_property": ["The learned potential PET-OMat, first guess at the structure, which DFT may not use (8 atoms): 10 s on 4 vCPUs (AMD EPYC).", "The learned potential PET-OMat, screening and relaxations of candidate slabs, 3 runs (at most 128 atoms): from 41 s (1 face) to 5.3 min (13 faces) on 16 vCPUs, summing to 7.9 min.", "r²SCAN relaxation in a fixed cell, 6 runs (cell with vacuum): from 17 s (32 atoms, 10 k-points, 4 steps) to 2.3 min (96 atoms, 6 k-points, 7 steps) on 16 vCPUs, summing to 5.5 min.", "r²SCAN single point, 6 runs: from 7 s (8 atoms, 96 k-points) to 57 s (32 atoms, 12 k-points, cell with vacuum) on 4 vCPUs (Intel Xeon), summing to 1.9 min.", "r²SCAN single point, 6 runs (cell with vacuum): from 15 s (64 atoms, 2 k-points) to 52 s (72 atoms, 8 k-points) on 16 vCPUs (Intel Xeon), summing to 3.7 min.", "r²SCAN single point with band energies, 3 runs (cell with vacuum): from 60 s (48 atoms, 12 k-points, bands at 23 k-points) to 2.8 min (96 atoms, 6 k-points, bands at 17 k-points) on 16 vCPUs (Intel Xeon), summing to 5.1 min.", "r²SCAN single point with band energies, 2 runs (8 atoms, bands at 1 k-point): 8 s (98 k-points) and 8 s (72 k-points) on 4 vCPUs (Intel Xeon).", "HSE06 single point with band energies (8 atoms, 98 k-points, bands at 4 k-points): 37 s on 16 vCPUs (Intel Xeon).", "HSE06 single point, 3 runs (cell with vacuum): from 53 s (32 atoms, 4 k-points) to 86 s (64 atoms, 2 k-points) on 16 vCPUs (Intel Xeon), summing to 3.6 min.", "Together these used 7.2 vCPU-hours.", "These runs were for 3 cuts of its faces together."]}}